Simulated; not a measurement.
{"formula": "LaMgIn", "space_group": "Imma", "property": "electric field gradients and quadrupole couplings", "method": {"name": "r²SCAN", "program": "dft", "known_error": "In our tests on 74 crystals, 83 quadrupole couplings of various elements lay typically 10% from the measured ones, and within 25% four times in five, though small ones can be far off."}, "notes": ["The gradients are for atoms at rest. Vzz is the tensor's principal value of largest size. A coupling is the size of eQVzz/h, for the isotope's tabulated quadrupole moment Q (Stone, IAEA, INDC(NDS)-0833, 2021).", "Spin–orbit coupling is left out, which can move the gradients at and beside In. In our tests it moved some heavy elements' by next to nothing, and Bi's in Bi₂Se₃ by over half."], "caution": "Some of these results are doubtful; see the notes after them.", "structure": {"cell": {"a": 5.962, "b": 6.364, "c": 8.558}, "sites": [["La", "4e", 0, 0.25, 0.6363], ["Mg", "4c", 0.25, 0.25, 0.25], ["In", "4a", 0, 0, 0]], "relaxed_in": "r²SCAN", "starting_structure": "a calculated one from the Open Quantum Materials Database"}, "values": {"sites": {"La": {"Vzz_1e21_V_per_m2": 9.48, "asymmetry": 0.92, "isotope": "139La", "quadrupole_coupling_size_MHz": 47.2, "highest_NQR_line_MHz": 9.2}, "Mg": {"Vzz_1e21_V_per_m2": 0.59, "asymmetry": 0.5, "isotope": "25Mg", "quadrupole_coupling_size_MHz": 2.85, "highest_NQR_line_MHz": 0.818}, "In": {"Vzz_1e21_V_per_m2": 11.9, "asymmetry": 0.18, "Vzz_axis": "at 45° to its shortest bond (to Mg)", "isotope": "115In", "quadrupole_coupling_size_MHz": 223, "highest_NQR_line_MHz": 37.0}}}, "ground_state": {"method": "r²SCAN", "program": "dft", "energy_above_hull_meV_per_atom": 51, "magnetic_order": "none"}, "notes_on_the_results": {"notes": ["By Löwdin's projections, In's p orbital along the axis of Vzz holds 0.78 electrons, and the two across it 0.98 each on average. These counts move charge from anions to cations, so they compare only between sites with like neighbours, and to about 0.03 electron. In our tests such counts followed large changes of a gradient, but not always those of about 10%.", "At La and Mg, a coarser mesh of k-points may change the gradient by up to a quarter, or by 0.04 × 10²¹ V/m² where it is small.", "Where the asymmetry is near 1, Vzz's sign and axis say little.", "The remaining notes are on the crystal's structure and ground state.", "The crystal lies 51 meV per atom above another structure of this formula, one built by analogy with a form of PrMgIn, in space group P-62m."]}, "run_times": {"this_property": ["r²SCAN single point with electric field gradients (6 atoms, 14×14×14 k-mesh): 16 s on 16 vCPUs (Intel Xeon).", "r²SCAN single point with electric field gradients (6 atoms, 1,152 k-points): 38 s on 4 vCPUs (Intel Xeon).", "r²SCAN single point (6 atoms, 576 k-points): 24 s on 4 vCPUs (Intel Xeon).", "Together these used 8.4 vCPU-minutes."]}}